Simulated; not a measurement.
{"formula": "Cs2TeBr6", "space_group": "Fm-3m", "property": "refractive index and optical absorption", "method": {"name": "r²SCAN+rVV10 by independent particles, moved to HSE06's gap, without excitons, local fields, phonons or spin–orbit coupling", "program": "dft", "known_error": "In our tests on 54 crystals with direct gaps over 1.2 eV, it missed the refractive index measured below the gap by 3% on average, while Abbe numbers were about a quarter too high, and absorption near the edge was often only half the measured."}, "notes": ["The onsets share the error of HSE06's gap. In our tests on 150 semiconductors to which it gave 1 to 4 eV, HSE06 missed the measured gap by 0.3 eV on average, and was up to about 1 eV too narrow in ionic ones.", "The remaining notes are on the crystal's structure and ground state.", "The gap of a halide in r²SCAN+rVV10 is typically 25 to 35% too narrow, by our tests."], "caution": "Some of these results are doubtful; see the notes after them.", "values": {"refractive_index_at_long_wavelengths": 2.19, "electronic_permittivity": 4.8, "refractive_index_at_589_nm": 2.4, "abbe_number": null, "onset_of_direct_absorption_at_1_per_μm_eV": 2.81, "onset_above_band_gap_eV": 0.3, "onset_of_direct_absorption_at_10_per_μm_eV": 2.93, "direct_absorption_at_589_nm_per_μm": 0, "efficiency_of_an_ideal_solar_cell_0.5_μm_thick_by_direct_absorption_percent": 6.1}, "structure": {"cell": {"a": 10.866}, "sites": [["Cs", "8c", 0.25, 0.25, 0.25], ["Te", "4a", 0, 0, 0], ["Br", "24e", 0.2499, 0, 0]], "relaxed_in": "r²SCAN+rVV10", "starting_structure": "a measured one from the Crystallography Open Database"}, "ground_state": {"method": "r²SCAN+rVV10", "program": "dft", "energy_above_hull_meV_per_atom": 0, "magnetic_order": "none"}, "notes_on_the_results": {"notes": ["Every transition is moved up by 0.43 eV, which makes the least direct gap 2.81 eV, as in HSE06. The band gap in HSE06 is 2.51 eV, and without phonons nothing is absorbed between the two.", "The transition across r²SCAN+rVV10's least direct gap, at L, is allowed: its Kane energy 2|p|²/m is 1.68 eV, as a mean over polarisations.", "Up to 10 eV, the mean ε₂, smoothed, has peaks of 8.0 at 3.7 eV, 6.8 at 4.8 eV, 5.3 at 8.3 eV and 3.6 at 9.6 eV.", "The index rises by 0.2476 from 656 to 486 nm, for an Abbe number of 5.7, which doesn't count, since with phonons the crystal would absorb some of that light across its indirect gap.", "Sunlight (AM1.5G) offers 6.0 mA/cm² above the band gap of 2.51 eV, of which a film 500 nm thick on a mirror, with no reflection at its front, absorbs 3.0 by direct transitions. With only the radiative loss of a perfect absorber with that gap, a film's efficiency would be 6.1%. With so indirect a gap a real film also absorbs with a phonon's help, as silicon does, and could be far more efficient.", "Spin–orbit coupling, which is left out, narrows the least direct gap by 0.12 eV, and may move the onsets by as much."]}, "run_times": {"this_property": ["HSE06 single point with band energies (9 atoms, 3×3×3 k-mesh, bands at 3 k-points): 14 s on 16 vCPUs (AMD EPYC).", "r²SCAN+rVV10 single point with independent-particle optics, 2 runs (9 atoms, 4×4×4 k-mesh): 15 s (1 k-point for the optics, 19 empty bands) and 83 s (55 empty bands) on 4 vCPUs (AMD EPYC).", "Together these used 10 vCPU-minutes."]}}